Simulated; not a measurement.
{"formula": "Sr2Al6O11", "space_group": "Pnnm", "property": "point defect", "of": {"defect": "C on O's site", "site": ["O", "4g", 0.062, 0.2966, 0]}, "method": {"name": "r²SCAN supercell at one k-point, searched from several starting structures in PBEsol, corrected for its size, and set against HSE06's band edges", "program": "VASP 6.6.1, with our DFT code for the band edges and the permittivity, and pydefect 0.10.1 for the correction", "known_error": "Twenty-four acceptors' levels were 0.26 eV from measured ones on average, and mostly too deep; formation energies were 0.5 eV off for Schottky and Frenkel pairs, nearly all in halides, and a like calculation of neutral oxygen vacancies was 0.8 eV off."}, "notes": ["The remaining notes are on the crystal's structure and ground state.", "The gap in r²SCAN is typically 20 to 30% too narrow, by our tests."], "caution": "Some of these results are doubtful; see the notes after them.", "structure": {"cell": {"a": 4.883, "b": 21.936, "c": 8.404}, "sites": [["Sr", "4g", 0.0392, 0.1545, 0], ["Sr", "4g", 0.3818, 0.6386, 0], ["Al", "2a", 0, 0, 0], ["Al", "2c", 0, 0.5, 0], ["Al", "4e", 0, 0, 0.3331], ["Al", "8h", 0.0085, 0.4256, 0.321], ["Al", "8h", 0.1191, 0.286, 0.2054], ["O", "4g", 0.062, 0.2966, 0], ["O", "4g", 0.3294, 0.4551, 0], ["O", "4g", 0.3267, 0.0558, 0], ["O", "8h", 0.0033, 0.6537, 0.3187], ["O", "8h", 0.0246, 0.7843, 0.2629], ["O", "8h", 0.1504, 0.9513, 0.163], ["O", "8h", 0.1773, 0.5482, 0.1583]], "relaxed_in": "r²SCAN", "starting_structure": "a measured one from the Crystallography Open Database"}, "values": {"stable_charges": null, "transition_levels": null, "formation_energy_with_fermi_level_at_valence_band_top_eV": null, "formation_energy_with_fermi_level_in_mid_gap_eV": null}, "ground_state": {"method": "r²SCAN", "program": "our DFT code", "energy_above_hull_meV_per_atom": 0, "magnetic_order": "none"}, "notes_on_the_results": {"notes": ["Charges from +4 to −2 were calculated, in a supercell of 152 atoms whose images lie 9.7 Å apart. There, at one mean-value k-point, away from Γ, VASP relaxed 156 defect structures with PBEsol, and then, with r²SCAN, the best at each charge that the defect held. A relaxation stops, often at its first step in the second functional, once it is predicted to gain under 4 meV more in the first or 8 meV in the second, and that gain is counted. One that runs out of steps may have up to 50 meV left. The size correction (after Kumagai and Oba) uses a static permittivity of 9.9 to 11.2 by axis. Each of three sites of O had its own search through the charges. The numbers here are for the site O1, on which the defect costs least in PBEsol at a charge of −2. Of the seven sites that O has, only three were calculated.", "The band edges are HSE06's, by our DFT code, 5.9 eV apart. Aligned by the mean electrostatic potential, HSE06's valence-band top lies 0.83 eV below r²SCAN's, and its conduction-band bottom 0.16 eV above r²SCAN's, whose gap is 4.95 eV with the supercell's settings. Unless it is said below, a deep level stays put while those edges move, so its depth changes by that edge's shift.", "The defect's levels aren't settled, since at a charge of +2 a run didn't finish or didn't settle.", "The study goes on without counting those runs of the defect, so none of the numbers below is settled. As the Fermi level rises through the gap, the defect's charge goes from +4 to +3, then 0, then −1, then −2. (+4/+3) lies 0.31 eV above the valence-band top and 5.63 eV below the conduction-band bottom. (+3/0) lies 1.64 eV above the valence-band top and 4.29 eV below the conduction-band bottom. It takes more than one electron at once (negative U), and there the charge +2 lies 0.17 eV higher and +1 lies 0.67 eV higher. (0/−1) lies 3.50 eV above the valence-band top and 2.44 eV below the conduction-band bottom. (−1/−2) lies 4.60 eV above the valence-band top and 1.33 eV below the conduction-band bottom.", "At a charge of −2, it has 2 Al at 1.85 Å and 2 Sr at 2.54 to 2.76 Å, where O had 2 Al at 1.76 Å and 1 Sr at 2.59 Å. At a charge of −1, with one unpaired electron and 74% of the atoms' spin on one C, it has 2 Al at 1.89 Å and 1 Sr at 2.58 Å, where O had 2 Al at 1.76 Å and 1 Sr at 2.59 Å. At a charge of 0, with two unpaired electrons and 77% of the atoms' spin on one C, it has 2 Al at 1.95 Å and 1 Sr at 2.69 Å, where O had 2 Al at 1.76 Å and 1 Sr at 2.59 Å. At a charge of +3, with one unpaired electron and 74% of the atoms' spin on one O and one C, it has 1 O at 1.21 Å, where O had 2 Al at 1.76 Å and 1 Sr at 2.59 Å (of which 1 Sr is now 3.11 Å away and 2 Al are now 2.08 to 2.11 Å away), and lies 0.4 Å off the site, and one O atom has moved 2.0 Å towards the defect's site. At a charge of +4, it has 1 O at 1.15 Å, where O had 2 Al at 1.76 Å and 1 Sr at 2.59 Å (of which 1 Sr is now 2.95 Å away and 2 Al are now 2.27 to 2.45 Å away), and lies 0.3 Å off the site, and one O atom has moved 1.8 Å towards the defect's site.", "Formation energy, not settled: 3.31 eV with the Fermi level in mid-gap (−1.92 eV at the valence-band top and −0.46 eV at the conduction-band bottom), under the conditions of growth that favour the defect most, with chemical potentials, counted from the elements at 0 K, of 0.00 eV for C and −5.34 eV for O, in equilibrium with elemental C, solid SrAl₂O₄ from the Materials Project and solid Al₄C₃ from the Materials Project. Where the energy is below zero, the defect would form until it had moved the Fermi level.", "At a charge of −1 the defect can capture a hole from the valence-band top, which frees 3.50 eV. Its luminescence isn't settled, since its levels aren't, so these numbers are only for information. The atoms then move, by 3.0 amu^½ Å in mass-weighted distance, and give 0.97 eV to phonons, so the emission peaks at 2.52 eV. Of that relaxation, 0.27 eV is the correction for the cell's size, mostly for the ions' polarisation beyond it. The motion and its forces are only those within the cell. By the forces that set off that motion, the phonons' mean energy is 69 meV, and so the Huang–Rhys factor is 14. That makes the band 0.61 eV wide at half its height in the cold, and 0.65 eV at 300 K. The two states' parabolas cross 1.6 eV up, which is the classical barrier to capture without light. Any error in HSE06's gap passes into these energies.", "At a charge of +2 at least one starting structure didn't settle, or rearranged the whole cell, and is left out.", "The levels on the other sites are only for information, and are from r²SCAN's energies, counted from HSE06's valence-band top. On O6 it costs 0.51 eV more in mid-gap, and has (+4/+3) at 1.41 eV; (+3/+2) at 1.55 eV; (+2/0) at 2.24 eV; (0/−1) at 3.68 eV; (−1/−2) at 4.80 eV, though that isn't settled. On O7 it costs 1.59 eV more in mid-gap, and has (+4/+1) at 2.55 eV; (+1/−1) at 3.15 eV; (−1/−2) at 5.19 eV, though that isn't settled. On O6 the levels aren't settled, since at a charge of +4 a run didn't finish or didn't settle. On O7 the levels aren't settled, since at a charge of +4 and +2 a run didn't finish or didn't settle. So a lower state on another site may have been missed.", "No charge more positive than +4 was calculated, though it may reach one, so a level may be missing, and the formation energy too high. Each charge's spin was chosen at a k-point that splits degenerate levels, and in PBEsol unless another came close there, so a higher one may be the true one. Only the nearest neighbours are listed, so longer bonds may be left out. An element's sites are numbered in the order in which the structure lists them."]}, "run_times": {"this_property": ["Our DFT code, r²SCAN single point (76 atoms, 12 k-points): 35 s on 4 vCPUs (Intel Xeon 6975P-C).", "Our DFT code, HSE06 single point with band energies (76 atoms, 8 k-points, bands at 4 k-points): 5.3 min on 32 vCPUs (AMD EPYC).", "Our DFT code, r²SCAN single point with band energies (76 atoms, 24 k-points, bands at 4 k-points): 20 s on 16 vCPUs (AMD EPYC).", "Our DFT code, r²SCAN DFPT Γ-point phonons, permittivity and Born charges with their ground state (76 atoms, 12 k-points, further k-points of its own for the field's response): 8.7 min on 16 vCPUs (AMD EPYC).", "pydefect, finite-size charge corrections, 116 runs: 2 to 6 s each on 4 vCPUs, summing to 6.3 min.", "Its runs, timed or not, include those on the perfect crystal, and any on an element, but not those behind its hull of competing phases."]}}